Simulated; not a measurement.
{"formula": "SrCa2ScSe4", "space_group": "P2/m", "property": "optical response and colour of a metal", "method": {"name": "r²SCAN+rVV10", "program": "dft", "known_error": "In our tests on 21 metals, its reflectance near 633 nm missed the measured one by 4 percentage points in the median, but by 19 to 28 in copper, TiN and AuAl₂, and in an earlier test by 38 in VN."}, "notes": ["The spectrum is that of independent particles, without local fields or spin–orbit coupling. The free electrons' damping isn't calculated, but taken as 0.1 eV. The transitions between bands are smeared by 0.1 eV, and their lifetimes, which would smooth peaks and dips, are left out.", "A reflectance is a flat surface's at normal incidence, and the colour is that of its mirror reflection in daylight. They and ε are means over polarisations. The film is free-standing and has that mean ε, and the sunlight is AM1.5G. The sphere is far smaller than the wavelength, and a value for a range is a mean over photon energy. The dip is the lowest clear local minimum from 390 to 750 nm, and its place is only rough.", "The lowest plasmon is taken as the first energy at which ε₁ rises through zero with an ε₂ under 2, or under 5 if that zero is sharp. The strongest peak of energy loss can lie far higher."], "values": {"unscreened_plasma_energy_of_free_electrons_eV": 2.84, "least_unscreened_plasma_energy_over_polarisations_eV": 2.64, "polarisation_of_plasmon_and_onset": "in the direction in which the crystal conducts best", "lowest_plasmon_eV": 1.24, "interband_onset_eV": null, "width_of_clear_window_above_plasmon_eV": 2.0, "reflectance_percent": {"450 nm": 17, "550 nm": 11, "633 nm": 9, "650 nm": 9}, "permittivity_at_633_nm": {"ε1": 3.2, "ε2": 1.1}, "dip_in_reflectance": {"wavelength_nm": 720, "reflectance_percent": 9}, "interband_ε2": {"0.5 eV": 0.41, "0.75 eV": 0.25, "1 eV": 0.53, "1.25 eV": 3.0, "1.5 eV": 1.8, "2 eV": 0.92, "3 eV": 0.18, "5 eV": 6.3}, "colour_CIELAB": {"L*": 40, "a*": 0, "b*": -13, "C*": 13}, "sunlight_absorbed_by_an_opaque_piece_percent": 76, "daylight_through_a_10_nm_film_percent": 91, "width_of_hyperbolic_range_eV": 0.18, "absorption_of_a_small_sphere_in_water_um2_per_um3": {"400 to 700 nm": 2.3, "700 to 1350 nm": 13}, "mean_interband_ε2_from_800_to_2500_nm": 1.2}, "structure": {"cell": {"a": 7.169, "b": 4.124, "c": 7.21, "beta": 109.24}, "sites": [["Sr", "1a", 0, 0, 0], ["Ca", "1e", 0.5, 0.5, 0], ["Ca", "1g", 0.5, 0, 0.5], ["Sc", "1f", 0, 0.5, 0.5], ["Se", "2m", 0.2407, 0, 0.7317], ["Se", "2n", 0.2511, 0.5, 0.2678]], "relaxed_in": "r²SCAN+rVV10", "starting_structure": "a calculated one from the Alexandria database"}, "ground_state": {"method": "r²SCAN+rVV10", "program": "dft", "energy_above_hull_meV_per_atom": 83, "magnetic_order": "none"}, "notes_on_the_results": {"notes": ["The free electrons' plasma energy is 2.84 eV (3.1 along b, 2.7 at 13° from c and 2.6 at 33° from a). The plasmon is given for light polarised in the direction in which the crystal conducts best. With the transitions between bands, the lowest plasmon lies at 1.24 eV, where that polarisation's ε₁ rises through zero and ε₂, with the free electrons' part, is 1.2.", "Up to 8 eV, the mean ε₂ of the transitions between bands has local peaks of 3.0 at 1.3 eV, 5.9 at 4.2 eV, 7.4 at 5.6 eV and 6.9 at 7.6 eV. For light polarised in the direction in which the crystal conducts best, the ε₂ of the transitions between bands is already over 1 at 0.3 eV, the lowest energy that is looked at, so no onset is given. But it falls under 1 higher up. Counting only energies below 5 eV, it stays there longest from 0.43 eV, and that stretch ends at 3.24 eV. It stays under 1 from the plasmon up to 3.24 eV, which is a clear window of 2.00 eV.", "Between 0.5 and 5 eV, a small sphere of it in water absorbs with its most prominent peak at 1.02 eV, where its cross-section for each volume is 39 μm² per μm³ and ε is −3.5 + 1.0i for the polarisation that absorbs most. The sphere's plasmon needs ε₁ near −3.5 and a small ε₂.", "From 0.97 eV to 1.15 eV the crystal is hyperbolic: ε₁ is negative for one polarisation and positive for another, and in both larger in size than ε₂. The loss matters least at 1.04 eV, where ε is −3.1 + 0.99i along b and 3.0 + 1.2i at 55° from c. Its lower end is set by the positive ε₁, and just beyond it ε is 0.72 + 0.94i at 49° from a. Its upper end is set by the negative ε₁, and just beyond it ε is −0.96 + 0.98i along b."]}, "run_times": {"this_property": ["r²SCAN+rVV10 single point with independent-particle optics (8 atoms, 288 k-points, 72-point k-mesh for the optics, 130 bands, k·p interpolation between the k-points): 19 s on 16 vCPUs (AMD EPYC)."]}}